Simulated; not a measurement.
{"formula": "Na6BaI8", "space_group": "Fm-3m", "property": "effective masses", "method": {"name": "r²SCAN+rVV10 without spin–orbit coupling or phonons, as the bare bands' conductivity masses, averaged over each edge's carriers at 300 K", "program": "The DFT code and BoltzTraP2 26.3.1", "known_error": "In our tests against HSE06 with spin–orbit coupling, r²SCAN's mean masses were 8% off for the electrons of 12 semiconductors and 13% off for the holes of nine, which were mostly too light."}, "notes": ["The distance to the next band is the least at one k-point, among the states within 0.1 eV of the edge.", "Spin–orbit coupling on its heavy atoms can change the masses markedly.", "Spin–orbit coupling splits a degenerate valence top, and in our tests on nine cubic crystals made the holes' density-of-states mass 1.8 times lighter.", "The remaining notes are on the crystal's structure and ground state.", "The gap of a halide in r²SCAN+rVV10 is typically 25 to 35% too narrow, by our tests.", "With spin–orbit coupling a gap in r²SCAN+rVV10 is usually too narrow, so it needn't be nearer the real one than the gap without."], "structure": {"cell": {"a": 12.936}, "sites": [["Na", "24d", 0, 0.25, 0.25], ["Ba", "4a", 0, 0, 0], ["I", "8c", 0.25, 0.25, 0.25], ["I", "24e", 0.2614, 0, 0]], "relaxed_in": "r²SCAN+rVV10", "starting_structure": "a calculated one from the Alexandria database"}, "values": {"electron_mass_mₑ": 0.3, "electron_density_of_states_mass_mₑ": 0.29, "effective_density_of_conduction_states_at_300_K_per_cm3": 4e+18, "conduction_bottom_at": "Γ", "distance_to_the_next_conduction_band_eV": 0.33, "hole_mass_mₑ": 2.1, "hole_density_of_states_mass_mₑ": 5.2, "effective_density_of_valence_states_at_300_K_per_cm3": 3e+20, "valence_top_at": "Γ", "distance_to_the_next_valence_band_eV": 0.0}, "ground_state": {"method": "r²SCAN+rVV10", "program": "dft", "energy_above_hull_meV_per_atom": 37, "magnetic_order": "none"}, "notes_on_the_results": {"notes": ["Three bands meet at the valence top, to within 5 meV."]}, "run_times": {"this_property": ["r²SCAN+rVV10 single point with band energies (15 atoms, 16 k-points, bands at 10 k-points): 11 s on 4 vCPUs (Intel Xeon).", "r²SCAN+rVV10 single point with band energies, 5 runs (15 atoms, 16 k-points): from 8 s (bands at 18 k-points) to 55 s (bands at 320 k-points) on 16 vCPUs (Intel Xeon), summing to 2.8 min.", "BoltzTraP2, band interpolation and Boltzmann transport (15 atoms, 14 bands, 145 irreducible k-points): 7 s on 4 vCPUs (AMD EPYC).", "Together these used 45 vCPU-minutes."]}}